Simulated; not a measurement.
{"formula": "Na3CeY3Se8", "space_group": "R-3m", "property": "effective masses", "method": {"name": "r²SCAN+rVV10 without spin–orbit coupling or phonons, as the bare bands' conductivity masses, averaged over each edge's carriers at 300 K", "program": "The DFT code and BoltzTraP2 26.3.1"}, "notes": ["A carrier's mass is the harmonic mean over directions.", "The distance to the next band is the least at one k-point, among the states within 0.1 eV of the edge.", "A density-of-states mass gives the effective density of states at 300 K, and can lie under the conductivity mass where a band isn't parabolic.", "Spin–orbit coupling splits a degenerate valence top, and can make the holes' density-of-states mass lighter.", "Values are capped at 50 mₑ. A heavier mass is only rough, and the interpolation's noise can make it far too light.", "Coordinates of k are in the reciprocal axes of the conventional cell.", "The remaining notes are on the crystal's structure and ground state.", "r²SCAN leaves the 4f electron of trivalent Ce at the Fermi level, which can make an insulator a metal. A partly filled 4f shell has several states in r²SCAN, and a calculation can end in one that is up to 0.1 eV per atom above the lowest.", "The gap in r²SCAN+rVV10 is typically 20 to 30% too narrow, by our tests."], "caution": "Some of these results are doubtful; see the notes after them.", "structure": {"cell": {"a": 8.256, "c": 20.515}, "sites": [["Na", "9d", 0.5, 0, 0.5], ["Ce", "3a", 0, 0, 0], ["Y", "9e", 0.5, 0, 0], ["Se", "6c", 0, 0, 0.2554], ["Se", "18h", 0.1666, 0.8334, 0.0769]], "relaxed_in": "r²SCAN+rVV10", "starting_structure": "a calculated one from the Alexandria database"}, "values": {"electron_mass_mₑ": "over 50", "electron_masses_by_direction_mₑ": {"in the ab plane": "over 50", "along c": "over 50"}, "electron_density_of_states_mass_mₑ": 32, "effective_density_of_conduction_states_at_300_K_per_cm3": 4.5e+21, "conduction_bottom_at": "zone-boundary point k = (0.5, 0, 0.5)", "distance_to_the_next_conduction_band_eV": 0.17, "hole_mass_mₑ": 1.5, "hole_masses_by_direction_mₑ": {"in the ab plane": 1.5, "along c": 1.4}, "hole_density_of_states_mass_mₑ": 4.8, "effective_density_of_valence_states_at_300_K_per_cm3": 2.7e+20, "valence_top_at": "Γ", "distance_to_the_next_valence_band_eV": 0.0}, "ground_state": {"method": "r²SCAN+rVV10", "program": "dft", "energy_above_hull_meV_per_atom": 43, "magnetic_order": "none"}, "notes_on_the_results": {"notes": ["The conduction band comes within 0.02 eV of its bottom at Γ too.", "Electrons, whose edge lies at the zone-boundary point k = (0.5, 0, 0.5): 2000 mₑ in the ab plane and 3800 along c, with a harmonic mean of 2400. Their band comes within 0.02 eV of that edge at Γ, where the gap counts as direct. Their density-of-states mass, with all bands and valleys, is 31.9 mₑ. At the edge's own wavevector, the next band lies 0.19 eV higher. Among the states within 0.1 eV of the edge, that vertical distance falls to about 0.17 eV.", "Two bands meet at the valence top, to within 5 meV.", "HSE06 puts the conduction bottom at zone-boundary point k = (0, 0, 1.5), so the electrons' masses may differ from these.", "The conduction band may be cerium's 4f, which r²SCAN misplaces.", "The remaining notes are on the crystal's structure and ground state.", "Its Ce comes out tetravalent, with no moment, which is doubtful in a compound without N, O, F or Cl: in our tests Ce was trivalent in all 30 such compounds that had a gap and a measured structure, though most of their formulas ask for that. So the real crystal, if it exists, may have moments on Ce, and then a narrower gap or none, whatever the method's usual error."], "on_the_method": {"known_error": "We have no test on bands as narrow as its electrons', whose masses depend strongly on the functional, and whose real carriers often hop as small polarons."}}, "run_times": {"this_property": ["r²SCAN+rVV10 single point with band energies, 2 runs (15 atoms, 3×3×3 k-mesh): 9 s (bands at 1 k-point) and 40 s (bands at 19 k-points) on 4 vCPUs (Intel Xeon).", "r²SCAN+rVV10 single point with band energies, 5 runs (15 atoms, 3×3×3 k-mesh): from 26 s (bands at 133 k-points) to 52 s (bands at 320 k-points) on 16 vCPUs (Intel Xeon), summing to 3.0 min.", "BoltzTraP2, band interpolation and Boltzmann transport (15 atoms, 12 bands, 593 irreducible k-points): 10 s on 4 vCPUs (AMD EPYC).", "Together these used 53 vCPU-minutes."]}}